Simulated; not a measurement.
{"formula": "MgCuGa", "space_group": "Pnma", "property": "orbital make-up of the electronic states", "method": {"name": "r²SCAN, with Löwdin's projections of the states", "program": "our DFT code", "known_error": "In our tests on 61 crystals, our DFT code and VASP agreed within 0.05 eV on a centre and 1 point on a share nine times in ten, but another choice of orbitals often changes a share by 10 to 60% of itself, and typically moves a centre by 0.1 eV, or by 0.3 for an early metal's d and 0.7 for a metal's p."}, "notes": ["Our DFT code projects the states on free atoms' orbitals, made orthogonal by Löwdin's method, and our own script averages over energy, so counts and shares are approximate.", "A shell's centre is the mean energy of the middle 80% of its filled states, over all its element's atoms, and its marks are the means around their 10% and 90% points. Its count includes its share of the bonds, so a formally empty shell has one too.", "Energies are from the Fermi level, and states are counted down to −12 eV, or −17 for Ga 4s and Ga 4p. A shell may have gaps between its marks, so its centre is a mean and needn't be a level. Weight in a distant band can pull a mark far out, and the centre too.", "Densities of states are of both spins, and are converged to about 5%, except beside narrow peaks and in dips. Those at the Fermi level are averaged over about 0.1 eV, so beside a steep edge they take in its tail.", "The rest of the states lies in shells that aren't named, such as most elements' outer s, or in no orbital, as between the atoms. Most metals' empty p shells aren't projected on, so their neighbours' counts and shares take in part of that weight."], "values": {"filled_shells": {"Cu 3d": {"electrons_per_atom": 9.8, "centre_eV": -3.61, "lower_mark_eV": -4.3, "upper_mark_eV": -2.9}, "Ga 4s": {"electrons_per_atom": 1.4, "centre_eV": -6.6, "lower_mark_eV": -9.5, "upper_mark_eV": -1.8}, "Ga 4p": {"electrons_per_atom": 3.0, "centre_eV": -3.22, "lower_mark_eV": -6.9, "upper_mark_eV": -0.6}}, "states_at_the_fermi_level_per_eV_per_atom": 0.29, "mean_states_per_eV_per_atom_in_ranges_from_the_fermi_level": {"−1.5 to 0 eV": 0.33, "−0.3 to 0 eV": 0.3, "0 to 0.3 eV": 0.29, "0 to 1.5 eV": 0.24}, "shares_at_the_fermi_level_percent": {"Ga 4p": 55, "Cu 3d": 9, "Ga 4s": 6, "the rest": 29}, "states_at_the_fermi_level_per_eV_per_atom_of_its_element": {"Cu 3d": 0.08, "Ga 4s": 0.053, "Ga 4p": 0.48}}, "structure": {"cell": {"a": 6.291, "b": 3.969, "c": 7.601}, "sites": [["Mg", "4c", 0.0262, 0.25, 0.1743], ["Cu", "4c", 0.2759, 0.25, 0.8563], ["Ga", "4c", 0.1561, 0.25, 0.5485]], "relaxed_in": "r²SCAN", "starting_structure": "a calculated one from the Alexandria database"}, "ground_state": {"method": "r²SCAN", "program": "our DFT code", "energy_above_hull_meV_per_atom": 38, "magnetic_order": "none"}, "notes_on_the_results": {"notes": ["Within 1.5 eV of the Fermi level the density of states, per eV and atom and averaged over about 0.1 eV, is highest (0.38) at the lower end of that range. Within 1.5 eV of the Fermi level it is lowest (0.19) at +1.05 eV.", "The remaining notes are on the crystal's structure and ground state.", "The crystal lies 38 meV per atom above another structure of this formula, one from our own calculations in space group Cmcm."]}, "run_times": {"this_property": ["Our DFT code, r²SCAN single point with density of states (12 atoms, 270 k-points, 1,683-point k-mesh for the density of states): 22 s on 16 vCPUs (AMD EPYC)."]}}